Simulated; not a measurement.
{"series": "Y on B's site in BAs, at each charge, as a scatterer of heat", "what_changes": "the charge", "about": "These values are gathered from the members' own records, and the series may have further members that aren't given here. A pair of members is compared in the methods that have both. The methods disagree on it if two put it in opposite orders, each by more than any stated margin, and it's otherwise too close to tell if one is within that margin. Signs are counted likewise. A percentage is null where the mean size is within the margin. Agreement between methods doesn't show that they're right.", "quantities": [{"quantity": "the thermal resistivity that 1e20 defects per cm³ add at 300 K, in m K/kW", "methods_and_checks": ["Each value is from VASP's force constants in that method, our T-matrix for one defect, and phono3py's Boltzmann equation, with our own sum over the three lowest branches. HSE06 and PBEsol take part of their force constants from r²SCAN, so the three aren't independent. Scattering by free carriers is left out, and for dopants that give them the measured added resistivity is typically four times r²SCAN's. For other impurities r²SCAN's is typically off by a factor of 1.6, either way. Both missed our pass mark of 1.5. Defects nearly always lower the conductivity, so the tally of signs says little here."], "members": [{"member": "a charge of +2", "note": "It's rough in r²SCAN, for a reason that its own record gives. In r²SCAN the guest has moved 1.0 Å off the site of the B that it replaces, so it isn't a plain substitution.", "r²SCAN": 12.7}, {"member": "a charge of 0", "note": "In r²SCAN the guest has moved 1.0 Å off the site of the B that it replaces, so it isn't a plain substitution, and is more like an interstitial beside a vacancy.", "r²SCAN": 10.8, "HSE06": 10.4, "PBEsol": 10.7}]}, {"quantity": "the fall in the conductivity, as a mean over directions, at 300 K with 1e20 defects per cm³, in per cent", "methods_and_checks": ["Each value is from VASP's force constants in that method, our T-matrix for one defect, and phono3py's Boltzmann equation, with our own sum over the three lowest branches. HSE06 and PBEsol take part of their force constants from r²SCAN, so the three aren't independent. Scattering by free carriers is left out, and for dopants that give them the measured added resistivity is typically four times r²SCAN's. For other impurities r²SCAN's is typically off by a factor of 1.6, either way. Both missed our pass mark of 1.5. Defects nearly always lower the conductivity, so the tally of signs says little here."], "members": [{"member": "a charge of +2", "note": "It's rough in r²SCAN, for a reason that its own record gives. In r²SCAN the guest has moved 1.0 Å off the site of the B that it replaces, so it isn't a plain substitution.", "r²SCAN": 94.8}, {"member": "a charge of 0", "note": "In r²SCAN the guest has moved 1.0 Å off the site of the B that it replaces, so it isn't a plain substitution, and is more like an interstitial beside a vacancy.", "r²SCAN": 94.0, "HSE06": 94.4, "PBEsol": 93.1}]}, {"quantity": "the guest's mean stiffness against being moved alone, as a change in per cent from that of the atom that it replaces", "methods_and_checks": ["Each value is from VASP's force constants in that method, our T-matrix for one defect, and phono3py's Boltzmann equation, with our own sum over the three lowest branches. HSE06 and PBEsol take part of their force constants from r²SCAN, so the three aren't independent. Scattering by free carriers is left out, and for dopants that give them the measured added resistivity is typically four times r²SCAN's. For other impurities r²SCAN's is typically off by a factor of 1.6, either way. Both missed our pass mark of 1.5."], "members": [{"member": "a charge of +2", "note": "It's rough in r²SCAN, for a reason that its own record gives. In r²SCAN the guest has moved 1.0 Å off the site of the B that it replaces, so it isn't a plain substitution.", "r²SCAN": -2.0}, {"member": "a charge of 0", "note": "In r²SCAN the guest has moved 1.0 Å off the site of the B that it replaces, so it isn't a plain substitution, and is more like an interstitial beside a vacancy.", "r²SCAN": 9.0, "HSE06": 5.0, "PBEsol": 6.0}]}]}